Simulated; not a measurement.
{"formula": "Ba2AgAu", "space_group": "Amm2", "property": "Bader charges", "method": {"name": "r²SCAN, with Bader's analysis of the density", "program": "our DFT code", "known_error": "In our tests on over 100 crystals, our DFT code's and VASP's mean charges of an element differed by 0.01 e in the median, and by about 0.3 e at most, in perchlorates, where our DFT code's match a calculation with all the electrons."}, "notes": ["A Bader charge is not an oxidation state: in a salt it's usually smaller, and in an alloy it also counts how the atoms share the space.", "Our own script averages the atoms' charges, and gives any maximum of the density on a bond between two like atoms of a non-metal or metalloid to those atoms.", "Electrons between the atoms, as in an electride, count as an atom's unless the density has a maximum there.", "The values leave out spin–orbit coupling."], "structure": {"cell": {"a": 4.925, "b": 4.6, "c": 12.328}, "sites": [["Ba", "2a", 0, 0, 0], ["Ba", "2b", 0.5, 0, 0.2737], ["Ag", "2a", 0, 0, 0.7056], ["Au", "2b", 0.5, 0, 0.5641]], "relaxed_in": "r²SCAN", "starting_structure": "a calculated one from the Open Quantum Materials Database"}, "values": {"mean_charges_e": {"Ba": 1.15, "Ag": -0.99, "Au": -1.32}, "mean_basin_volumes_Å3": {"Ba": 32.0, "Ag": 36.2, "Au": 39.4}}, "ground_state": {"method": "r²SCAN", "program": "our DFT code", "energy_above_hull_meV_per_atom": 6, "magnetic_order": "none"}, "notes_on_the_results": {"notes": ["The remaining notes are on the crystal's structure and ground state.", "The crystal lies 6 meV per atom above another structure of this formula, one from OQMD in space group Pmc2_1."]}, "run_times": {"this_property": ["Our DFT code, r²SCAN single point with Bader charges (4 atoms, 1,512 k-points): 78 s on 4 vCPUs (Intel Xeon)."]}}